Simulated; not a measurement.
{"formula": "Ba2FePdO6", "space_group": "Fm-3m", "property": "orbital make-up of the electronic states", "method": {"name": "r²SCAN+U (U = 2.5 eV on Fe), with Löwdin's projections of the states", "program": "our DFT code", "known_error": "In our tests on eleven compounds of Cr to Ni, VASP's U, which acts on other orbitals than our DFT code's, gave the d states 1 to 9 points more of the valence edge, in one made the lowest empty state another band's, and moved the d states' centre up by up to 0.4 eV and the anion's p down by up to 0.6 in the five where those were compared, while another choice of orbitals often changes a share by 10 to 60% of itself."}, "notes": ["Our DFT code projects the states on free atoms' orbitals, made orthogonal by Löwdin's method, and our own script averages over energy, so counts and shares are approximate.", "A shell's centre is the mean energy of the middle 80% of its filled states, over all its element's atoms, and its marks are the means around their 10% and 90% points. Its count includes its share of the bonds, so a formally empty shell has one too.", "What a shell has below the lowest energy that is counted, as in the 2s bands of N, O and F, is left out, so its count can be short.", "Energies are from the Fermi level, and states are counted down to −12 eV, or −17 for Ba 5p. A shell may have gaps between its marks, so its centre is a mean and needn't be a level. Weight in a distant band can pull a mark far out, and the centre too.", "The U lowers the filled states of the shell that it acts on and raises the empty ones, so these figures depend on its size.", "These states are calculated without spin–orbit coupling, which would split Ba 5p.", "The remaining notes are on the crystal's structure and ground state.", "r²SCAN+U can choose the wrong magnetic order, or give one to a crystal that really has none."], "caution": "The crystal's structure or ground state is in some doubt; see the notes after the results.", "structure": {"cell": {"a": 8.03}, "sites": [["Ba", "8c", 0.25, 0.25, 0.25], ["Fe", "4a", 0, 0, 0], ["Pd", "4b", 0.5, 0.5, 0.5], ["O", "24e", 0.2492, 0, 0]], "relaxed_in": "r²SCAN+U (U = 2.5 eV on Fe)", "starting_structure": "a calculated one from the Alexandria database"}, "values": {"filled_shells": {"Ba 5p": {"electrons_per_atom": 5.9, "centre_eV": -10.01, "lower_mark_eV": -10.4, "upper_mark_eV": -8.3}, "Fe 3d": {"electrons_per_atom": 5.7, "centre_eV": -5.51, "lower_mark_eV": -6.8, "upper_mark_eV": -1.6}, "Pd 4d": {"electrons_per_atom": 7.8, "centre_eV": -4.02, "lower_mark_eV": -5.9, "upper_mark_eV": -0.5}, "O 2p": {"electrons_per_atom": 5.1, "centre_eV": -2.03, "lower_mark_eV": -5.4, "upper_mark_eV": -0.4}}, "shares_at_the_fermi_level_percent": null}, "ground_state": {"method": "r²SCAN+U", "program": "our DFT code", "energy_above_hull_meV_per_atom": 78, "magnetic_order": "antiferromagnetic"}, "notes_on_the_results": {"notes": ["A run for this analysis departs from the ground state's: a moment differs by 0.34 μB. So one of the two isn't converged, or they are in different states. For that reason its figures, which follow, don't count as the crystal's values. States at the Fermi level, per eV and per atom of each element: Ba 5d 0.131, Fe 3d 0.090, Pd 4d 2.004 and O 2p 1.165. So the states there are 3% Ba 5d, 1% Fe 3d, 21% Pd 4d, 73% O 2p and 3% in other orbitals. All the states, of both spins, per eV and atom: 0.964 at the Fermi level. Below it they average 0.961 over 0.3 eV and 1.153 over 1.5 eV, and above it 0.333 and 0.118. Averaged over about 0.1 eV, the curve that gives those means has 0.520 at its own Fermi level, so the figures at the Fermi level depend much on how the states are smeared and sampled. Within 1.5 eV of the Fermi level, and averaged over about 0.1 eV, that density is highest (1.35) at −0.90 eV, and stays above half of that from −1.78 to −0.08 eV, which reaches beyond those 1.5 eV. Unaveraged, it is under 0.002, as in a gap or a very light band, from about +0.23 to +0.88 eV. The U lowers the filled states of the shell that it acts on and raises the empty ones, so these figures depend on its size.", "The remaining notes are on the crystal's structure and ground state.", "The Pd ions lie on a symmetry axis and, by a rough count from the net moment, may have their d level partly filled. Uniform strains that split it led to no clearly lower state, but no run started from a Jahn–Teller distortion that alternates from ion to ion. So r²SCAN+U could have missed a gap that needs such a distortion, or an order of the orbitals or charges.", "The electrons with a U may settle in several states, and this is the lowest that a search found in this cell.", "The crystal comes out as a metal with its U, which suits insulators: a U favours moments, and an order of charges or orbitals that would open a gap can be missed."]}, "run_times": {"this_property": ["Our DFT code, r²SCAN+U single point with density of states, 3 runs (20 atoms, 14×14×14 k-mesh for the density of states, spin-polarised): from 5.6 min to 9.9 min (both of those: 8×8×8 k-mesh) on 16 vCPUs (AMD EPYC), summing to 23 min.", "Our DFT code, r²SCAN+U single point with density of states (20 atoms, 11×11×11 k-mesh, 14×14×14 k-mesh for the density of states, spin-polarised): 11 min on 32 vCPUs (AMD EPYC).", "Together these used 12 vCPU-hours.", "Of these, the runs added for the analysis of the shells (methods run: r²SCAN+U) used 3.5 vCPU-hours.", "Of these, the runs added for the analysis of the Fermi level (methods run: r²SCAN+U) used 8.4 vCPU-hours.", "A calculation may also rest on runs that weren't added for it."]}}